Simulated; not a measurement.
{"formula": "C7H7N3O2", "space_group": "Pc", "property": "band gap", "method": {"name": "HSE06, without phonons or spin–orbit coupling, but for the values that name the coupling", "program": "dft", "known_error": ""}, "notes": ["Coordinates of k are in the reciprocal axes of the conventional cell."], "values": {"band_gap_eV": 2.14, "gap_type": "direct", "valence_top_at": "zone-boundary point k = (0.5, 0, 0)", "conduction_bottom_at": "zone-boundary point k = (0.5, 0, 0)", "least_direct_gap_eV": 2.14, "band_gap_with_spin_orbit_eV": 2.14}, "structure": {"cell": {"a": 3.653, "b": 6.288, "c": 15.122, "beta": 97.52}, "sites": [["C", "2a", 0, -0.0072, 0], ["C", "2a", 0.035, 0.2045, 0.8395], ["C", "2a", 0.1261, 0.1157, 0.431], ["C", "2a", 0.1433, 0.0084, 0.3508], ["C", "2a", 0.7716, 0.3109, 0.0669], ["C", "2a", 0.8925, 0.2076, 0.9912], ["C", "2a", 0.9072, 0.3104, 0.9089], ["H", "2a", 0.0464, 0.2822, 0.7761], ["H", "2a", 0.2185, 0.2787, 0.4389], ["H", "2a", 0.4772, 0.2612, 0.6348], ["H", "2a", 0.5189, 0.506, 0.6884], ["H", "2a", 0.7532, 0.2145, 0.1262], ["H", "2a", 0.8126, 0.4731, 0.9001], ["H", "2a", 0.9828, 0.0875, 0.5627], ["O", "2a", 0.3248, 0.0175, 0.2108], ["O", "2a", 0.3407, 0.3116, 0.2864], ["N", "2a", 0.277, 0.1179, 0.2789], ["N", "2a", 0.593, 0.4069, 0.6402], ["N", "2a", 0.6876, 0.4887, 0.5657]], "relaxed_in": "r²SCAN+rVV10", "starting_structure": "a measured one from the Crystallography Open Database"}, "ground_state": {"method": "r²SCAN+rVV10", "program": "dft", "energy_above_hull_meV_per_atom": 419, "band_gap_eV": 1.54, "magnetic_order": "none"}, "notes_on_the_results": {"notes": ["The valence bands are as high at the zone-boundary point k = (0.5, 0.5, 0), to within 0.01 eV.", "Spin–orbit coupling doesn't change the gap in r²SCAN on this structure, and so is taken not to change HSE06's.", "The remaining notes are on the crystal's structure and ground state.", "Its volume ends 5% smaller than in the measured structure from which it began. The calculation leaves out thermal and zero-point expansion."]}, "run_times": {"this_property": ["HSE06 single point with band energies (38 atoms, 30 k-points, bands at 7 k-points): 33 s on 16 vCPUs (AMD EPYC).", "r²SCAN single point (38 atoms, 30 k-points): 13 s on 4 vCPUs (AMD EPYC).", "r²SCAN single point (38 atoms, 108 k-points): 13 s on 16 vCPUs (AMD EPYC).", "r²SCAN single point with band energies, 2 runs (38 atoms, 30 k-points): 13 s (bands at 31 k-points) and 20 s (bands at 93 k-points) on 16 vCPUs (AMD EPYC).", "r²SCAN+SOC single point with band energies (38 atoms, 30 k-points, with a search for the band edges over many further k-points): 63 s on 16 vCPUs (AMD EPYC).", "Together these used 39 vCPU-minutes.", "Of these, the runs added for a study of the band edges with spin–orbit coupling (methods run: r²SCAN, r²SCAN+SOC) used 30 vCPU-minutes.", "A calculation may also rest on runs that weren't added for it."]}}